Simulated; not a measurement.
{"formula": "Cu3AsSeS3", "space_group": "Cm", "property": "Raman spectrum", "method": {"name": "harmonic modes at Γ, from force constants by perturbation theory in r²SCAN", "program": "The DFT code, with our own scripts for the modes and their symmetries", "known_error": "In our tests on 8 metals, half of 23 measured Raman lines were met within 2.1%, but three were 13 to 15% off."}, "notes": ["Only a few kinds of bond are examined in naming a mode's motion, so it may also stretch others.", "The lines' areas aren't calculated.", "The k-points can move a metal's low modes far: in our tests a denser mesh raised one by half in one metal, and made a large imaginary one real in another.", "The remaining notes are on the crystal's structure and ground state.", "r²SCAN puts Cu's and Ag's filled d levels too high, so such a compound's gap is typically 0.6 to 1.1 eV too narrow, and can close."], "caution": "Some of these results are doubtful; see the notes after them.", "values": {"lines_allowed_by_symmetry": 21, "strongest_line_cm-1": null, "strongest_line_percent_of_area": null, "strongest_line_efficiency_1e-9_per_cm_per_sr": null, "total_efficiency_1e-9_per_cm_per_sr": null, "lines": [{"frequency_cm-1": 69, "symmetry": "A′", "kinetic_energy_and_motion": "Cu 76%"}, {"frequency_cm-1": 71, "symmetry": "A″", "kinetic_energy_and_motion": "Cu 70%"}, {"frequency_cm-1": 84, "symmetry": "A″", "kinetic_energy_and_motion": "Cu 85%"}, {"frequency_cm-1": 99, "symmetry": "A′", "kinetic_energy_and_motion": "Cu 56%, Se 19%, As 17%"}, {"frequency_cm-1": 105, "symmetry": "A″", "kinetic_energy_and_motion": "Cu 63%, As 21%, S 16%"}, {"frequency_cm-1": 107, "symmetry": "A′", "kinetic_energy_and_motion": "Cu 65%, As 24%"}, {"frequency_cm-1": 142, "symmetry": "A′", "kinetic_energy_and_motion": "Cu 76%, Se 20%"}, {"frequency_cm-1": 159, "symmetry": "A″", "kinetic_energy_and_motion": "Cu 74%, As 16%; stretches Cu–S"}, {"frequency_cm-1": 169, "symmetry": "A′", "kinetic_energy_and_motion": "Cu 68%, As 16%"}, {"frequency_cm-1": 184, "symmetry": "A′", "kinetic_energy_and_motion": "Se 60%, Cu 26%"}, {"frequency_cm-1": 187, "symmetry": "A″", "kinetic_energy_and_motion": "Se 64%, Cu 31%"}, {"frequency_cm-1": 217, "symmetry": "A′", "kinetic_energy_and_motion": "Se 36%, S 31%, As 29%"}, {"frequency_cm-1": 253, "symmetry": "A′", "kinetic_energy_and_motion": "S 81%, Cu 16%; stretches Cu–S"}, {"frequency_cm-1": 265, "symmetry": "A′", "kinetic_energy_and_motion": "S 74%, Cu 17%; stretches Cu–S"}, {"frequency_cm-1": 267, "symmetry": "A″", "kinetic_energy_and_motion": "S 83%; stretches Cu–S"}, {"frequency_cm-1": 278, "symmetry": "A″", "kinetic_energy_and_motion": "S 86%; stretches Cu–S"}, {"frequency_cm-1": 283, "symmetry": "A′", "kinetic_energy_and_motion": "S 65%, As 25%"}, {"frequency_cm-1": 291, "symmetry": "A″", "kinetic_energy_and_motion": "S 69%, As 29%; stretches As–S"}, {"frequency_cm-1": 300, "symmetry": "A′", "kinetic_energy_and_motion": "S 96%; stretches Cu–S"}, {"frequency_cm-1": 312, "symmetry": "A′", "kinetic_energy_and_motion": "S 67%, As 32%; stretches As–S"}, {"frequency_cm-1": 315, "symmetry": "A″", "kinetic_energy_and_motion": "S 89%; stretches Cu–S"}], "optical_modes_by_where_symmetry_allows_them": {"Raman and infrared": "12A′ + 9A″"}}, "structure": {"cell": {"a": 7.575, "b": 7.509, "c": 6.509, "beta": 125.25}, "sites": [["Cu", "2a", 0, 0, 0], ["Cu", "4b", 0.0046, 0.2646, 0.5262], ["As", "2a", 0.4894, 0, 0.0105], ["Se", "2a", 0.8767, 0, 0.2711], ["S", "2a", 0.3696, 0, 0.26], ["S", "4b", 0.3698, 0.2468, 0.7586]], "relaxed_in": "r²SCAN", "starting_structure": "a calculated one from the Open Quantum Materials Database"}, "ground_state": {"method": "r²SCAN", "program": "dft", "energy_above_hull_meV_per_atom": 33, "magnetic_order": "none"}, "notes_on_the_results": {"notes": ["In r²SCAN the crystal has no gap, so any laser would be in resonance.", "A separate calculation of its harmonic spectrum, by frozen waves, found no imaginary mode at its own wavevectors."]}, "run_times": {"this_property": ["r²SCAN DFPT Γ-point phonons with their ground state (8 atoms, 600 k-points): 34 min on 16 vCPUs (Intel Xeon)."]}}